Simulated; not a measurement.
{"formula": "AgTe2S", "space_group": "Cm", "property": "relaxed structure and formation energy", "method": {"name": "r²SCAN+rVV10", "program": "dft"}, "notes": ["A learned potential took the relaxation's first steps, and DFT finished it. No distortion of lower symmetry was looked for, except any that an order of spins or orbitals brings, so the crystal may be unstable against one.", "The values with spin–orbit coupling rest on a further run, with no atom moved. All the others leave it out.", "The hull is built from a list of measured and predicted phases of these elements, in the same method. Most of those were relaxed by a learned potential and then loosely by DFT, which in a few left the potential's cell as it was.", "In our tests the cohesive energies of 22 transition metals missed by 0.4 eV per atom on average, and a compound carries its elements' errors in proportion.", "The states at the Fermi level are averaged over about 0.1 eV.", "A label such as Te1 counts that element's sites, in the structure's order.", "The formation energy is relative to fcc Ag, trigonal Te and orthorhombic S₈.", "Our list of phases has no other structure of this formula, so none was compared."], "structure": {"cell": {"a": 7.971, "b": 3.872, "c": 7.11, "beta": 109.28}, "sites": [["Ag", "2a", 0, 0, 0], ["Te", "2a", 0.2708, 0, 0.7707], ["Te", "2a", 0.5169, 0, 0.4714], ["S", "2a", 0.6566, 0, 0.2173]], "relaxed_in": "r²SCAN+rVV10", "before_relaxation": {"source": "a calculated one from the Alexandria database", "space_group": "Cm", "cell": {"a": 8.088, "b": 3.924, "c": 7.215, "beta": 110.29}, "sites": [["Ag", "2a", 0, 0, 0], ["Te", "2a", 0.2657, 0, 0.771], ["Te", "2a", 0.5058, 0, 0.4739], ["S", "2a", 0.6457, 0, 0.2239]]}}, "values": {"formation_energy_eV_per_atom": 0.033, "energy_above_hull_meV_per_atom": 85, "cohesive_energy_eV_per_atom": 2.78, "band_gap_eV": 0.0, "states_at_fermi_level_per_eV_per_atom": 0.32, "unenhanced_sommerfeld_coefficient_mJ_per_K2_per_mol_of_atoms": 0.76, "density_g_per_cm3": 6.34, "volume_Å3_per_atom": 25.89, "magnetic_order": "none", "formation_energy_with_spin_orbit_eV_per_atom": 0.035, "band_gap_with_spin_orbit_eV": 0.0, "states_at_fermi_level_with_spin_orbit_per_eV_per_atom": 0.35, "dimensions_of_bonding": 3, "is_polar": true, "nearest_neighbours_Å": {"Te–S": 2.42, "Ag–S": 2.53, "Ag–Te": 2.79}, "neighbours": {"Ag": "2 S at 2.53 Å (100° apart) and 3 Te (2 at 2.79 and 1 at 3.11 Å) [AgS₂Te₃ square pyramid]", "Te1": "3 Ag (2 at 2.79 and 1 at 3.11 Å) and 3 Te (2 at 3.09 and 1 at 3.34 Å)", "Te2": "1 S at 2.42 Å and 3 Te (2 at 3.09 and 1 at 3.34 Å)", "S": "1 Te at 2.42 Å and 2 Ag at 2.53 Å"}, "shortest_distances_of_other_pairs_Å": {"Ag–Ag": 3.87}, "lowest_mixture_of_other_formulas": [{"formula": "Ag2TeS3", "space_group": "Cc", "share_of_atoms": 0.5, "formation_energy_eV_per_atom": -0.085, "structure_is_from": "the Materials Project"}, {"formula": "Te", "share_of_atoms": 0.375}, {"formula": "Ag2Te", "space_group": "P2_1/c", "share_of_atoms": 0.125, "formation_energy_eV_per_atom": -0.081, "structure_is_from": "the Materials Project"}], "energy_above_that_mixture_meV_per_atom": 85}, "notes_on_the_results": {"notes": ["No lower state came from starting with parallel spins."], "on_the_method": {"known_error": "On compounds with a large volume per atom in our tests, it missed measured formation enthalpies by 0.06 eV per atom and volumes by 1.7% on average. Its competing phases and elements may have used any of our builds. Put on one zero, their energies agreed within 0.13 meV per atom in nine of ten, but about one magnetic run in fifty ended in another state."}}, "run_times": {"relaxation_and_ground_state": ["The learned potential PET-MAD, first guess at the structure, which DFT may not use (4 atoms): 12 s on 4 vCPUs (AMD EPYC).", "r²SCAN+rVV10 single point, 4 runs (4 atoms): from 11 s (324 k-points, light settings) to 20 s (324 k-points, spin-polarised, light settings) on 4 vCPUs (AMD EPYC), summing to 60 s.", "r²SCAN+rVV10 relaxation, 2 runs (4 atoms): 14 s (405 k-points, 9 steps) and 42 s (2,268 k-points, 6 steps) on 16 vCPUs (AMD EPYC).", "r²SCAN+rVV10 single point with band energies (4 atoms, 480 k-points, bands at 636 k-points): 11 s on 16 vCPUs (AMD EPYC).", "r²SCAN+rVV10 single point with density of states (4 atoms, 1,536 k-points): 15 s on 16 vCPUs (AMD EPYC).", "r²SCAN+rVV10+SOC single point with density of states (4 atoms, 1,536 k-points): 68 s on 16 vCPUs (AMD EPYC).", "Together these used 45 vCPU-minutes."]}}